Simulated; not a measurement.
{"formula": "CaGeN2", "space_group": "Pna2_1", "property": "refractive index and optical absorption", "method": {"name": "r²SCAN by independent particles, moved to HSE06's gap, without excitons, local fields, phonons or spin–orbit coupling", "program": "dft", "known_error": "In our tests on 54 crystals with direct gaps over 1.2 eV, it missed the refractive index measured below the gap by 3% on average, while Abbe numbers were about a quarter too high, and absorption near the edge was often only half the measured."}, "notes": ["The remaining notes are on the crystal's structure and ground state.", "The gap in r²SCAN is typically 20 to 30% too narrow, by our tests."], "caution": "The crystal's structure or ground state is in some doubt; see the notes after the results.", "values": {"refractive_index_at_long_wavelengths": 2.18, "electronic_permittivity": 4.77, "refractive_index_at_589_nm": 2.25, "refractive_index_at_589_nm_by_polarisation": {"along a": 2.24, "along b": 2.28, "along c": 2.22}, "birefringence_at_long_wavelengths": 0.063, "birefringence_at_589_nm": 0.064, "abbe_number": 26, "onset_of_direct_absorption_at_1_per_μm_eV": 4.28, "onset_above_band_gap_eV": 0.04, "onset_of_direct_absorption_at_10_per_μm_eV": 5.05, "direct_absorption_at_589_nm_per_μm": 0, "efficiency_of_an_ideal_solar_cell_0.5_μm_thick_by_direct_absorption_percent": 0.0}, "structure": {"cell": {"a": 5.362, "b": 7.707, "c": 5.248}, "sites": [["Ca", "4a", 0.0535, 0.1231, 0], ["Ge", "4a", 0.058, 0.6257, 0.0308], ["N", "4a", 0.0179, 0.5861, 0.3811], ["N", "4a", 0.1036, 0.1653, 0.4595]], "relaxed_in": "r²SCAN", "starting_structure": "a guess, made by putting other elements into a known structure and scaling its cell"}, "ground_state": {"method": "r²SCAN", "program": "dft", "energy_above_hull_meV_per_atom": 16, "magnetic_order": "none"}, "notes_on_the_results": {"notes": ["Every transition is moved up by 0.73 eV, which makes the least direct gap 4.24 eV, as in HSE06. That is also its band gap.", "The transition across r²SCAN's least direct gap, at Γ, is allowed: its Kane energy 2|p|²/m is 3.05 eV, as a mean over polarisations (0.00 along a, 0.00 along b and 9.1 along c). That is summed over the 2 transitions within about 0.03 eV of the lowest. Another strong transition lies only 0.05 eV higher, and isn't counted.", "Some polarisation reaches 1 per μm at 4.25 eV, and at 4.73 eV all of them do, a spread of 0.48 eV. By axis, it is first reached at 4.29 eV along a, 4.73 eV along b and 4.25 eV along c.", "Up to 11 eV, the mean ε₂, smoothed, has a peak of 7.7 at 6.8 eV.", "The onsets share the error of HSE06's gap. In our tests on crystals other than halides to which it gave 4 to 6 eV, HSE06 missed 14 measured band gaps by 0.4 eV on average, nearly always too narrow, and 28 edges of absorption by as much, either way.", "The remaining notes are on the crystal's structure and ground state.", "The crystal lies 16 meV per atom above another structure of this formula, one from our own calculations in space group Pca2_1.", "Another structure of this formula, one from the Materials Project in space group I-42d, lies 9 meV per atom below the crystal."]}, "run_times": {"this_property": ["HSE06 single point with band energies (16 atoms, 24 k-points, bands at 4 k-points): 27 s on 16 vCPUs (AMD EPYC).", "r²SCAN single point with independent-particle optics, 2 runs (16 atoms, 72 k-points): 28 s (1 k-point for the optics, 48 empty bands) and 6.7 min (68 empty bands) on 4 vCPUs (AMD EPYC).", "Together these used 36 vCPU-minutes."]}}